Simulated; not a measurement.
{"formula": "SeCl4", "space_group": "C2/c", "property": "relaxed structure and ground state", "method": {"name": "B3LYP", "program": "dft", "in_general": "The crystal is relaxed with density functional theory in a plane-wave PAW code, using B3LYP, a hybrid functional that was fitted to molecules, with a fifth of exact exchange, with spin. DFT starts from a learned potential's guess (PET-MAD or PET-OMat) where that lies near the starting structure, and from the starting structure too where the guess goes far. A few collinear magnetic orders are tried wherever a moment survives, and the relaxation keeps the starting symmetry unless such an order lowers it. All this is at 0 K, for perfectly ordered crystals, without zero-point energy, spin–orbit coupling, a Hubbard U or long-range dispersion forces. Here r²SCAN relaxes each crystal first and searches its magnetic orders. B3LYP then relaxes it again on a coarser k-mesh, and its energy is corrected to the usual mesh by the change that r²SCAN shows between the two. In HSE06, where we tested it, that leaves an error of about 2 meV per atom in an insulator, and up to 20 in a metal. Where both functionals give a crystal no moments and a gap of over 0.15 eV, and r²SCAN shows that the coarser mesh displaces its structure, that is corrected in the same way."}, "caution": "Some of these results are doubtful; see the notes after them.", "structure": {"cell": {"a": 24.716, "b": 14.501, "c": 23.695, "beta": 119.02}, "sites": [["Se", "8f", -0.0094, 0.2428, 0.335], ["Se", "8f", 0.0983, 0.5496, 0.8086], ["Cl", "8f", -0.0083, 0.5622, 0.8245], ["Cl", "8f", -0.0087, 0.0907, 0.3284], ["Cl", "8f", 0.0917, 0.251, 0.1514], ["Cl", "8f", 0.0596, 0.251, 0.4384], ["Cl", "8f", 0.0906, 0.3975, 0.804], ["Cl", "8f", 0.0864, 0.2553, 0.3014], ["Cl", "8f", 0.1736, 0.5576, 0.7836], ["Cl", "8f", 0.1589, 0.5578, 0.9141]], "relaxed_in": "B3LYP", "starting_structure": "a measured one from the Crystallography Open Database", "before_relaxation": {"space_group": "C2/c", "cell": {"a": 16.548, "b": 9.81, "c": 15.029, "beta": 116.95}, "sites": [["Se", "8f", 0.0031, 0.2327, 0.3896], ["Se", "8f", 0.1404, 0.4714, 0.8175], ["Cl", "8f", 0.0012, 0.486, 0.8734], ["Cl", "8f", 0.0019, 0.0126, 0.3757], ["Cl", "8f", 0.1036, 0.2456, 0.0665], ["Cl", "8f", 0.114, 0.2448, 0.5376], ["Cl", "8f", 0.1299, 0.2492, 0.8092], ["Cl", "8f", 0.1309, 0.2475, 0.3143], ["Cl", "8f", 0.2363, 0.4841, 0.7573], ["Cl", "8f", 0.239, 0.4748, 0.9737]]}}, "values": {"volume_Å3_per_atom": 92.83, "density_g_per_cm3": 0.79, "formation_energy_eV_per_atom": -0.293, "band_gap_eV": 4.63, "least_direct_gap_eV": 4.63, "magnetic_order": "none"}, "measured": ["The calculation began from the structure of COD 7221331 (Zeitschrift für Naturforschung B 36, 1516, 1981)."], "notes_on_the_results": {"notes": ["Relaxed SeCl₄: space group C2/c, 40 atoms in the primitive cell, 92.83 Å³ per atom, 0.79 g/cm³", "Neighbours: Se1 and Se2 have 6 Cl (3 at 2.21 and 3 at 2.84 to 2.85 Å) [SeCl₃ trigonal pyramid]. Cl1 and Cl6 have 3 Se at 2.84 to 2.85 Å. Cl2, Cl3, Cl4, Cl5, Cl7 and Cl8 have 1 Se at 2.21 Å.", "The strongest bonds, judged by their lengths, form separate Se₄Cl₁₆ groups, and the shortest contact between those is Cl–Cl at 6.70 Å.", "Formation energy: −0.293 eV per atom, from trigonal Se (space group P3_121) and Cl₂ molecules.", "Magnetism: no moments.", "r²SCAN had relaxed the crystal to 28.83 Å³ per atom.", "Band gap (B3LYP): 4.63 eV, direct, at the zone-boundary point k = (0.5, 0.5, −0.5). On this structure r²SCAN's gap is 3.56 eV, and direct. Here k is in the reciprocal axes of the conventional cell."], "on_the_method": {"caveats": ["Its layers, chains or molecules are all but unbound in this functional, so its volume probably depends on where the relaxation stopped."]}}, "run_times": {"this_calculation": ["The learned potential PET-MAD, first guess at the structure, which DFT may not use (40 atoms): 12 s on 4 vCPUs (AMD EPYC).", "r²SCAN single point, 3 runs (40 atoms): from 20 s (3 k-points) to 87 s (15 k-points, spin-polarised) on 16 vCPUs, summing to 2.1 min.", "r²SCAN relaxation, 2 runs (40 atoms): 25 s (48 k-points, 2 steps) and 43 s (15 k-points, 7 steps) on 16 vCPUs (Intel Xeon).", "B3LYP relaxation, 2 runs (40 atoms, 3 k-points): 3.0 min (2 steps) and 16 min (17 steps) on 32 vCPUs (Intel Xeon).", "r²SCAN single point with band energies, 2 runs (40 atoms, 3 k-points): 81 s (bands at 35 k-points) and 87 s (bands at 20 k-points) on 16 vCPUs (Intel Xeon).", "B3LYP single point with band energies (40 atoms, 3 k-points, bands at 1 k-point): 3.2 min on 32 vCPUs (Intel Xeon).", "Together these used 14 vCPU-hours."]}}